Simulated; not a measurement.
{"what": "the Si 2p and C 1s XPS lines at a defect", "defect": "a dangling bond on Si, backed by three C", "place": "0.8 Å into the 4H-SiC from interface 1, the Si face, (0001), of 4H-SiC under SiO₂", "stack": "SiO₂ on the polar faces of 4H-SiC (model 2)", "series": ["XPS lines: the dangling bonds of one stack, in a stack of SiO₂ on the polar faces of 4H-SiC (model 2)"], "model": "The clean cell has 280 atoms and is 11.1 × 11.1 Å in the plane. It repeats 15 Å of 4H-SiC and 11 Å of amorphous SiO₂, with no vacuum. In the plane the 4H-SiC has r²SCAN's lattice constant (a = 3.078 Å). The film is one small, fully bonded network of about 2.3 g/cm³, which stands in for the glass. Interface 1 has 11 Si–O bonds to the film, with one C adatom on three Si. Interface 2 has six C–Si and three C–O bonds to the film. The cell is one of 48 networks that were annealed by switching bonds under a model of springs, with eight H atoms on chosen sorts of site. The learned potential PET-MAD relaxed the lowest, and r²SCAN chose among eight for a low energy, a clean gap, a small field in the channel and a usual density. The cell was aged until 47 anneals and pushes with PET-MAD proposed nothing that r²SCAN put 0.01 eV lower. r²SCAN then relaxed its atoms and its period. A real interface has many local structures, and this is only one. The disorder of so small a cell leaves a built-in field of about 0.6 V/nm in the film, in HSE06, which shifts its levels with depth.", "method": "XPS binding energies by ΔSCF in VASP 6.6.1, with plane waves to 420 eV and PAW potentials, in the screened hybrid HSE06, the meta-GGA r²SCAN and the GGA PBEsol, each self-consistent. A binding energy is the total energy with one core electron taken from one atom, less the ground state's, with the atoms held. The valence electrons relax about the hole. The hole is spherical and has no spin, and the other core electrons are frozen, so there are no multiplets, spin–orbit splittings, satellites or widths. The structures were relaxed beforehand in our DFT code's HSE06. The runs have the one k-point (¼, ¼, ¼). The electron leaves the cell, and the hole's periodic images are removed by this study's own solution of Komsa and Pasquarello's model, with the layers' calculated optical permittivities. That leaves a lone hole at its nearest interface, with the thick layer on each side going on for ever, and with any layer of under 8.5 Å between them as it is. No layer has free carriers. The defect has the lowest form that a search found near its site, from starts that were built by rule or proposed by learned potentials. It's named as it was built, and its bonds show what it became. Only a few of the added and near atoms have a hole. Most near ones were picked for a bond to an added atom or for the largest change of their potential in our DFT code, so they aren't typical. Each charge has the spin that a search for lower electronic states found in our DFT code, and keeps it with the hole. Of the charges that stayed at the defect, those given are up to three that HSE06 has lowest as the Fermi level crosses the gap of 4H-SiC, with the one at its top, and the neutral one of a bare O vacancy. None under −4 was tried, and those over +4 only for some impurities and added protons. The defect's own images are removed by that model too, with static permittivities, and its cell is lined up with the clean stack at the far atoms. The PAW files are C, H, O and Si_GW. VASP's warning from BRMIX comes once, as a charged cell's run starts from neutral atoms' densities, and is harmless there. Where mixing didn't settle, a run went on by direct minimisation, and any error from FEXCP is that first try's.", "known_errors": "Against measurements, this study's HSE06 values (r²SCAN's at metals) were off on average by 0.32 eV (28.4%) in 55 shifts of atoms at interfaces or defects (with the right sign in 50 of the 51 of 0.3 eV or more), 0.33 eV (12.1%) in 16 shifts between layers (with the right sign in 16 of the 16 of 0.3 eV or more) and 0.42 eV (42% of a typical shift of 1 eV) in 38 lines counted from another element's or from a metal's Fermi level. Our marks are 25% with nine right signs in ten for each of the first two groups, and 0.5 eV for the third. By those, the first misses. Without GeO₂'s values, whose miss led us to change Ge's PAW file, the first group was 0.29 eV (26.6%) off, and the first misses. 49 more measured values have no calculated one. A measured peak's assignment to a bonding is itself often inferred, and some were measured on another shell, as Ga's and Ge's 3d. Of the shifts in the first two groups, Si's 36 were 0.20 eV (10.8%) off. As a test of the frozen core, HSE06's shifts between gas molecules were set against all-electron ΔSCF in PySCF: Si 2p was, on average over 5 shifts, 0.26 eV (12%) too large; C 1s was, on average over 6 shifts, 0.09 eV (2%) off, mostly too large. In r²SCAN, a cell of twice the area moved six shifts in three clean stacks by up to 0.04 eV (4% of a shift of 1 eV), and a 4 × 4 mesh of k-points by up to 0.01. A shift between two layers includes this model's interface dipole. Its error can only be judged from the band offsets, which have the functional's own error too. In our DFT code's HSE06 its barrier for holes from 4H-SiC into amorphous SiO₂, at its (0001) face, is 0.59 eV (21%) under the median of 4 laboratories' measurements, which span 1.1 eV. Over this study's defects the size checks average 0.02, 0.03 and 0.07 eV at charges 0, ±1 and ±2 (about 9, 3 and 6% of the initial-state changes), though far-reaching forms have none. At ±3 and ±4, where few have one, the correction for the defect's images averages 0.4 eV (25%). No higher charge has one, so those are the least sure. ", "notes": ["An unpaired electron splits the lines of the atoms that it lies on, and the values are of the mean.", "No value is given where the hole pulls an empty level under the filled ones, and draws electrons into it, which sudden photoemission need not do. That is so in r²SCAN and PBEsol for Si166 in charge +1, and in PBEsol for Si166 in charge 0."], "conventions": "A shift is positive where the binding energy is higher, and counts from a layer's mean line in the clean stack: Si 2p and C 1s from that of the 4H-SiC. A mean line is that of the layer's regular inner atoms, with their mean initial state and the mean screening of up to three of them. A shift's initial-state part is that of the core's Kohn–Sham level in the ground state, and its final-state part is the rest, which comes from how the hole is screened. Each binding energy is calculated as a difference from the same line in a gas, and put on an absolute scale by the measured Si 2p at 107.3 eV in SiH₄ (as given in Ozaki, arXiv:1607.05544, 2016) and C 1s at 290.91 eV in CH₄ (as given in Huang, J. Chem. Theory Comput., 20, 7990, 2024). A shift uses no measured value. The valence edge of 4H-SiC is its bulk's, at the layer's middle in the clean stack, in each functional's own bands, and a crystal's includes spin–orbit coupling. Its distance from this cell's last filled level is our DFT code's, with r²SCAN's for PBEsol. A measurement from the Fermi level is higher by that level's height over the edge. An IAO charge is an atom's charge in our DFT code's intrinsic atomic orbitals, in HSE06, without the hole. Atoms keep their numbers in the clean stack. A depth counts from the plane that divides two layers, which an interface's own atoms can lie on either side of. Interface 1 is the Si face, (0001), of 4H-SiC under SiO₂. Interface 2 is the C face, (000-1), of 4H-SiC under SiO₂. Added atoms follow the last. A change is an atom's binding energy with the defect, less its own in the clean stack. Places in Å count from the defect's centre, with z across the layers. A size check is what a cell of twice the area, relaxed again, would add to a line's initial-state part, going by the potential at that atom in our DFT code's HSE06. The values don't include it.", "mean_lines_of_the_clean_stack": [{"line": "Si 2p", "layer": "4H-SiC", "inner_atoms": 60, "of_which_a_hole_counts_in_the_mean": 1, "shift_eV": "the zero", "Si 2p binding energy from the valence edge of 4H-SiC, eV": {"HSE06": 99.23, "r²SCAN": 99.58, "PBEsol": 99.79}, "standard_deviation_of_their_initial_state_shifts_in_PBEsol_eV": 0.13, "slope_of_the_layer's_initial_state_shifts_along_z_in_PBEsol_eV_per_nm": -0.06, "part of the line that is screening by the other layers, in the continuum model, eV": 0.04}, {"line": "C 1s", "layer": "4H-SiC", "inner_atoms": 60, "of_which_a_hole_counts_in_the_mean": 1, "shift_eV": "the zero", "C 1s binding energy from the valence edge of 4H-SiC, eV": {"HSE06": 281.5, "r²SCAN": 281.81, "PBEsol": 282.26}, "standard_deviation_of_their_initial_state_shifts_in_PBEsol_eV": 0.08, "slope_of_the_layer's_initial_state_shifts_along_z_in_PBEsol_eV_per_nm": -0.06, "part of the line that is screening by the other layers, in the continuum model, eV": 0.04}, {"line": "Si 2p", "layer": "amorphous SiO₂", "inner_atoms": 13, "of_which_a_hole_counts_in_the_mean": 3, "shift_eV": {"HSE06": 2.64, "r²SCAN": 2.7, "PBEsol": 2.51}, "Si 2p binding energy from the valence edge of 4H-SiC, eV": {"HSE06": 101.86, "r²SCAN": 102.28, "PBEsol": 102.3}, "standard_deviation_of_their_initial_state_shifts_in_PBEsol_eV": 0.21, "slope_of_the_layer's_initial_state_shifts_along_z_in_PBEsol_eV_per_nm": 0.47, "part of the line that is screening by the other layers, in the continuum model, eV": -0.18}], "the_same_atoms_in_the_clean_stack": [{"atom": "Si166", "place": "0.8 Å into the 4H-SiC from interface 1", "bonds_angstrom": {"H183": 1.467, "C151": 1.878, "C157": 1.88, "C152": 1.89}, "iao_charge": 0.91, "Si 2p shift, eV": {"HSE06": -0.24, "r²SCAN": -0.23, "PBEsol": -0.25}, "parts_of_PBEsol's_shift_eV": {"initial_state": -0.47, "final_state": 0.22}}, {"atom": "C151", "place": "1.3 Å into the 4H-SiC from interface 1", "bonds_angstrom": {"Si166": 1.878, "Si167": 1.898, "Si174": 1.898, "Si136": 1.921}, "iao_charge": -1.08, "C 1s shift, eV": {"HSE06": 0.21, "r²SCAN": 0.2, "PBEsol": 0.19}, "parts_of_PBEsol's_shift_eV": {"initial_state": 0.07, "final_state": 0.12}}], "with_the_defect": [{"charge": "+1", "net_spin_moment_mu_B": 0, "Fermi levels at which our DFT code's HSE06 has it lowest of the charges that stayed at the defect, in eV over the valence edge of 4H-SiC where that layer comes nearest, in a gap of 3.13 eV": [0.0, 1.77], "place": "1.1 Å into the 4H-SiC from interface 1", "atoms_with_a_hole": [{"atom": "Si166", "which": "0.0 Å from the defect's centre", "place": "1.1 Å into the 4H-SiC from interface 1", "bonds_angstrom": {"C157": 1.809, "C152": 1.811, "C151": 1.812}, "bond_angles_degrees": [118, 119, 120], "iao_charge": 1.21, "Si 2p shift, eV": {"HSE06": 1.67}, "change_eV": {"HSE06": 1.91}, "size_check_eV": 0.01}, {"atom": "C151", "which": "1.8 Å from the defect's centre", "place": "1.2 Å into the 4H-SiC from interface 1", "bonds_angstrom": {"Si166": 1.812, "Si167": 1.914, "Si174": 1.918, "Si136": 1.993}, "iao_charge": -1.07, "C 1s shift, eV": {"HSE06": 1.2, "r²SCAN": 1.17, "PBEsol": 1.08}, "parts_of_PBEsol's_shift_eV": {"initial_state": 1.06, "final_state": 0.02}, "change_eV": {"HSE06": 0.99, "r²SCAN": 0.96, "PBEsol": 0.89}, "parts_of_PBEsol's_change_eV": {"initial_state": 0.99, "final_state": -0.1}, "size_check_eV": 0.01}], "near_atoms_angstrom": {"Si166": [0.0, 0.0, 0.0], "C157": [-0.43, -1.75, -0.19], "C152": [1.74, 0.47, -0.21], "C151": [-1.31, 1.25, -0.09], "C121": [-0.02, 0.0, -2.68], "Si136": [-1.32, 1.26, -2.09], "Si137": [1.74, 0.49, -2.14], "Si142": [-0.44, -1.76, -2.13], "Si171": [0.93, -2.89, 0.49], "Si169": [2.12, 2.22, 0.43], "Si174": [-3.03, 0.64, 0.5], "Si180": [-2.18, -2.25, 0.36], "Si177": [3.06, -0.78, 0.33], "Si167": [-0.87, 3.02, 0.48], "O233": [1.09, -2.48, 2.11], "O234": [2.04, 2.11, 2.04], "C153": [0.85, 3.46, -0.16]}, "PBEsol's initial-state changes of the near atoms' lines, with no hole, eV": {"Si166 2p": 1.92, "C157 1s": 0.91, "C152 1s": 0.94, "C151 1s": 0.99, "C121 1s": 0.8, "Si136 2p": 0.74, "Si137 2p": 0.72, "Si142 2p": 0.7, "Si171 2p": 0.49, "Si169 2p": 0.49, "Si174 2p": 0.52, "Si180 2p": 0.52, "Si177 2p": 0.51, "Si167 2p": 0.5, "O233 1s": 0.45, "O234 1s": 0.41, "C153 1s": 0.41}}, {"charge": "0", "net_spin_moment_mu_B": 1, "hirshfeld_spins_in_dft's_HSE06": {"Si166": 0.56}, "Fermi levels at which our DFT code's HSE06 has it lowest of the charges that stayed at the defect, in eV over the valence edge of 4H-SiC where that layer comes nearest, in a gap of 3.13 eV": [1.78, 2.92], "place": "0.8 Å into the 4H-SiC from interface 1", "atoms_with_a_hole": [{"atom": "Si166", "which": "0.0 Å from the defect's centre", "place": "0.8 Å into the 4H-SiC from interface 1", "bonds_angstrom": {"C157": 1.884, "C151": 1.885, "C152": 1.892}, "bond_angles_degrees": [110, 112, 112], "iao_charge": 0.77, "Si 2p shift, eV": {"HSE06": -0.21, "r²SCAN": -0.25}, "change_eV": {"HSE06": 0.04, "r²SCAN": -0.02}, "size_check_eV": 0.0}, {"atom": "C151", "which": "1.9 Å from the defect's centre", "place": "1.3 Å into the 4H-SiC from interface 1", "bonds_angstrom": {"Si166": 1.885, "Si167": 1.897, "Si174": 1.898, "Si136": 1.935}, "iao_charge": -1.06, "C 1s shift, eV": {"HSE06": 0.28, "r²SCAN": 0.26, "PBEsol": 0.26}, "parts_of_PBEsol's_shift_eV": {"initial_state": 0.23, "final_state": 0.03}, "change_eV": {"HSE06": 0.06, "r²SCAN": 0.06, "PBEsol": 0.07}, "parts_of_PBEsol's_change_eV": {"initial_state": 0.16, "final_state": -0.09}, "size_check_eV": 0.0}], "near_atoms_angstrom": {"Si166": [0.0, 0.0, 0.0], "C157": [-0.43, -1.74, -0.59], "C151": [-1.31, 1.25, -0.51], "C152": [1.72, 0.48, -0.62], "Si171": [0.92, -2.87, 0.09], "Si136": [-1.3, 1.24, -2.44], "Si169": [2.11, 2.19, 0.03], "Si142": [-0.44, -1.73, -2.49], "Si137": [1.7, 0.49, -2.5], "Si174": [-3.01, 0.65, 0.09], "C121": [-0.02, 0.01, -3.1], "Si180": [-2.16, -2.24, -0.04], "Si177": [3.03, -0.76, -0.08], "Si167": [-0.88, 3.0, 0.08], "O233": [1.1, -2.5, 1.72], "O234": [2.04, 2.08, 1.65], "O239": [1.31, -0.08, 3.14]}, "PBEsol's initial-state changes of the near atoms' lines, with no hole, eV": {"Si166 2p": 0.29, "C157 1s": 0.11, "C151 1s": 0.16, "C152 1s": 0.1, "Si171 2p": -0.01, "Si136 2p": 0.05, "Si169 2p": -0.01, "Si142 2p": 0.02, "Si137 2p": 0.02, "Si174 2p": 0.01, "C121 1s": 0.0, "Si180 2p": 0.01, "Si177 2p": 0.0, "Si167 2p": 0.01, "O233 1s": -0.01, "O234 1s": -0.01, "O239 1s": 0.05}}, {"charge": "−1", "net_spin_moment_mu_B": 0, "Fermi levels at which our DFT code's HSE06 has it lowest of the charges that stayed at the defect, in eV over the valence edge of 4H-SiC where that layer comes nearest, in a gap of 3.13 eV": [2.93, 3.13], "place": "0.5 Å into the 4H-SiC from interface 1", "atoms_with_a_hole": [{"atom": "Si166", "which": "0.0 Å from the defect's centre", "place": "0.5 Å into the 4H-SiC from interface 1", "bonds_angstrom": {"C151": 1.977, "C157": 1.98, "C152": 1.996}, "bond_angles_degrees": [102, 104, 104], "iao_charge": 0.3, "Si 2p shift, eV": {"HSE06": -2.26, "r²SCAN": -2.25, "PBEsol": -1.99}, "parts_of_PBEsol's_shift_eV": {"initial_state": -1.79, "final_state": -0.2}, "change_eV": {"HSE06": -2.02, "r²SCAN": -2.03, "PBEsol": -1.74}, "parts_of_PBEsol's_change_eV": {"initial_state": -1.32, "final_state": -0.42}, "size_check_eV": 0.01}, {"atom": "C151", "which": "2.0 Å from the defect's centre", "place": "1.3 Å into the 4H-SiC from interface 1", "bonds_angstrom": {"Si174": 1.879, "Si167": 1.879, "Si136": 1.898, "Si166": 1.977}, "iao_charge": -1.05, "C 1s shift, eV": {"HSE06": -0.66, "r²SCAN": -0.64, "PBEsol": -0.56}, "parts_of_PBEsol's_shift_eV": {"initial_state": -0.54, "final_state": -0.02}, "change_eV": {"HSE06": -0.87, "r²SCAN": -0.84, "PBEsol": -0.75}, "parts_of_PBEsol's_change_eV": {"initial_state": -0.61, "final_state": -0.14}, "size_check_eV": 0.0}], "near_atoms_angstrom": {"Si166": [0.0, 0.0, 0.0], "C151": [-1.32, 1.25, -0.77], "C157": [-0.43, -1.74, -0.85], "C152": [1.72, 0.48, -0.89], "Si171": [0.9, -2.86, -0.17], "Si169": [2.11, 2.17, -0.23], "Si174": [-3.0, 0.66, -0.18], "Si180": [-2.14, -2.23, -0.3], "Si177": [3.01, -0.74, -0.34], "Si167": [-0.89, 2.98, -0.18], "O233": [1.11, -2.55, 1.48], "Si136": [-1.29, 1.24, -2.67], "Si142": [-0.43, -1.72, -2.72], "O234": [2.06, 2.07, 1.4], "Si137": [1.69, 0.49, -2.74], "O239": [1.36, -0.1, 3.01], "O256": [-2.98, 0.31, 1.46]}, "PBEsol's initial-state changes of the near atoms' lines, with no hole, eV": {"Si166 2p": -1.32, "C151 1s": -0.61, "C157 1s": -0.65, "C152 1s": -0.73, "Si171 2p": -0.53, "Si169 2p": -0.52, "Si174 2p": -0.49, "Si180 2p": -0.5, "Si177 2p": -0.52, "Si167 2p": -0.46, "O233 1s": -0.51, "Si136 2p": -0.52, "Si142 2p": -0.55, "O234 1s": -0.47, "Si137 2p": -0.59, "O239 1s": -0.53, "O256 1s": -0.44}}], "agreement_of_the_functionals_on_the_changes": {"margin": 0.1, "all methods": {"on_each_atom's_sign": {"agree": 3, "disagree": 0, "too_close_to_tell": 2}, "on_each_pair's_order": {"agree": 9, "disagree": 0, "too_close_to_tell": 1}}, "r²SCAN against HSE06": {"on_each_atom's_sign": {"agree": 3, "disagree": 0, "too_close_to_tell": 2}, "on_each_pair's_order": {"agree": 9, "disagree": 0, "too_close_to_tell": 1}, "mean_difference": -0.014, "mean_absolute_difference_as_percent_of_the_mean_size": 3.3, "mean_absolute_difference_in_changes_between_atoms_as_percent_of_their_mean_size": 3.0}, "PBEsol against HSE06": {"on_each_atom's_sign": {"agree": 3, "disagree": 0, "too_close_to_tell": 1}, "on_each_pair's_order": {"agree": 6, "disagree": 0}, "mean_difference": 0.0775, "mean_absolute_difference_as_percent_of_the_mean_size": 12.9, "mean_absolute_difference_in_changes_between_atoms_as_percent_of_their_mean_size": 12.6}}, "median minutes for one hole on 32 CPUs, with each functional starting from the last one's orbitals": {"PBEsol": 3.2, "r²SCAN": 4.1, "HSE06": 20.0}, "run_times": ["single points of the ground state in VASP, in PBEsol, then r²SCAN, then HSE06, 4 runs (279 to 280 atoms): 1,811 to 4,533 s each on 32 vCPUs (AMD EPYC).", "single points with a core hole in VASP, in PBEsol, then r²SCAN, then HSE06, 13 runs (279 to 280 atoms): 861 to 2,896 s each on 32 vCPUs (AMD EPYC, Intel Xeon).", "single points with a core hole in VASP, in PBEsol, then r²SCAN, 2 runs (279 atoms): 1,046 to 1,297 s each on 32 vCPUs (AMD EPYC, Intel Xeon)."]}